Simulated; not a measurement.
{"formula": "Ag2HPO4", "space_group": "P3_112", "property": "lattice thermal conductivity", "of": {"temperature_K": 300}, "method": {"name": "harmonic phonons by finite displacements in r²SCAN", "program": "Our DFT code for the forces and phonopy 4.13 for the interpolation, with our own scripts for the force constants and sums", "known_error": "In our tests of r²SCAN, 11 of 136 crystals with a measured structure had an imaginary mode, and in 7 crystals whose lowest mode was at 20i to 73i cm⁻¹, VASP's lay within 9 cm⁻¹ of it."}, "notes": ["The remaining notes are on the crystal's structure and ground state.", "r²SCAN puts Cu's and Ag's filled d levels too high, so such a compound's gap is typically 0.8 to 1.5 eV too narrow, and can close."], "caution": "Some of these results are doubtful; see the notes after them.", "values": {"conductivity_W_per_m_K": null}, "structure": {"cell": {"a": 6.319, "c": 8.628}, "sites": [["Ag", "3a", 0.0695, 0.9305, "1/3"], ["Ag", "3a", 0.8003, 0.1997, "1/3"], ["H", "3b", 0.352, 0.648, "5/6"], ["P", "3a", 0.4923, 0.5077, "1/3"], ["O", "6c", 0.1778, 0.4687, 0.8819], ["O", "6c", 0.4065, 0.1466, 0.7466]], "relaxed_in": "r²SCAN", "starting_structure": "a measured one from the Crystallography Open Database"}, "ground_state": {"method": "r²SCAN", "program": "our DFT code", "energy_above_hull_meV_per_atom": 4, "magnetic_order": "none"}, "notes_on_the_results": {"notes": ["No conductivity was calculated, since the Boltzmann equation needs every phonon to be real.", "There are imaginary modes at 4 of the 4 wavevectors that were calculated. The lowest calculated mode is 646i cm⁻¹ at M. It has 67% of its kinetic energy on H, 22% on P and 10% on O. H moves furthest. So the crystal would distort at 0 K, unless zero-point motion prevents it. Heat can make such a structure stable, which harmonic phonons can't show."]}, "run_times": {"this_property": ["Our DFT code, r²SCAN single point (24 atoms, 96 k-points): 30 s on 4 vCPUs (AMD EPYC).", "Our DFT code, r²SCAN single point, 116 runs: from 14 s (24 atoms, 96 k-points) to 56 s (48 atoms, 48 k-points) on 16 vCPUs (AMD EPYC), summing to 69 min.", "Our DFT code, r²SCAN DFPT permittivity and Born charges with their ground state (24 atoms, 81 k-points, further k-points of its own for the field's response): 41 s on 16 vCPUs (AMD EPYC).", "phonopy, phonon spectrum and thermal properties from given force constants (24 atoms): 8 s on 4 vCPUs (AMD EPYC).", "phonopy, phonon density of states from given force constants (24 atoms): 4 s on 4 vCPUs (AMD EPYC).", "Together these used 19 vCPU-hours."]}}